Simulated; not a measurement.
{"formula": "Na3VO3S", "space_group": "R3c", "property": "large polarons", "method": {"name": "r²SCAN, by Fröhlich's model and Feynman's solution of it, from the band masses, the Born charges and the vibrations at Γ", "program": "dft", "known_error": "In our tests on six simple semiconductors and halides, the electrons' coupling lay within 20% of the value that follows from measurements in five (listed by Devreese, arXiv:cond-mat/0004497) and was half of it in CuCl (whose measured phonon we took from memory), and holes, edges of d or f bands and compounds of Pb, Bi or Po weren't tested."}, "notes": ["Masses are in electron masses, at the polar phonons' energy from each band edge, and α is the Fröhlich coupling. The model leaves out short-range forces, which can trap a carrier whatever its α.", "The remaining notes are on the crystal's structure and ground state.", "In a chromate or an alkali metal's vanadate, the gap in r²SCAN can be too wide, as four were by 15 to 23% in our tests."], "caution": "Some of these results are doubtful; see the notes after them.", "values": {"electron_frohlich_coupling": 6.98, "electron_polaron_binding_meV": null, "electron_polaron_mass_m_e": null, "hole_frohlich_coupling": 7.5, "hole_polaron_binding_meV": null, "hole_polaron_mass_m_e": null, "mean_longitudinal_polar_phonon_meV": 43}, "structure": {"cell": {"a": 8.51, "c": 12.164}, "sites": [["Na", "18b", -0.0003, 0.309, 0], ["V", "6a", 0, 0, 0.2176], ["O", "18b", 0.0002, 0.1888, 0.1742], ["S", "6a", 0, 0, 0.4009]], "relaxed_in": "r²SCAN", "starting_structure": "a calculated one from the Materials Project"}, "ground_state": {"method": "r²SCAN", "program": "dft", "energy_above_hull_meV_per_atom": 0, "magnetic_order": "none"}, "notes_on_the_results": {"notes": ["ε∞ is 3.13 and ε₀ is 6.67, and 1/ε∞ − 1/ε₀, as a mean over directions, is 0.170. The longitudinal polar modes that screen most lie between 23 and 113 meV. One mean stands for them only roughly.", "Electrons, at Γ: the conductivity mass is 4.8, and α uses ⟨√m⟩² = 4.9, over 2 bands. Summed over the polar modes, α is 6.98, and with a mean phonon of 43 meV the length √(ħ/2mω) is 4.2 Å. The polaron is bound by 350 meV, and its mass is 69. The bands' mixing, which is left out, would make the polaron heavier. The polaron's binding and mass count as no value, since so strongly coupled a carrier may well trap itself and hop, which a large polaron's model doesn't describe.", "Holes, at Γ: the conductivity mass is 4.6, and α uses ⟨√m⟩² = 5.4, over 2 bands. Summed over the polar modes, α is 7.50, and with a mean phonon of 43 meV the length √(ħ/2mω) is 4.0 Å. The polaron is bound by 386 meV, and its mass is 320. With the band's anisotropy, the coupling is taken to add to the polaron's mass as α = 9.15 would in a round band. The bands' mixing, which is left out, would make the polaron heavier. By direction and band, the masses run from about 1.9 to 15 or more, so one mass stands for them only roughly. The polaron's binding and mass count as no value, since so strongly coupled a carrier may well trap itself and hop, which a large polaron's model doesn't describe."]}, "run_times": {"this_property": ["r²SCAN DFPT Γ-point phonons, permittivity and Born charges with their ground state (16 atoms, 50 k-points, further k-points of its own for the field's response): 32 s on 16 vCPUs (AMD EPYC).", "r²SCAN single point with band energies (16 atoms, 50 k-points, bands at 56 k-points): 14 s on 16 vCPUs (AMD EPYC).", "r²SCAN single point with band energies, 3 runs (16 atoms, 50 k-points): from 13 s (bands at 16 k-points) to 16 s (bands at 14 k-points) on 4 vCPUs (AMD EPYC), summing to 42 s.", "Together these used 15 vCPU-minutes."]}}